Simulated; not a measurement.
{"formula": "BaCF", "space_group": "C2/m", "property": "spin–orbit splittings at the band edges", "method": {"name": "r²SCAN with spin–orbit coupling", "program": "dft", "known_error": "In our tests on 11 semiconductors with no atom heavier than tellurium, r²SCAN's split-off energies were typically 5% under the measured ones (in Carrier and Wei, arXiv:cond-mat/0403409), while its gaps are usually too narrow, and its spin splittings have had only one test against measurement (Sakano et al., arXiv:1205.3005)."}, "notes": ["The bands, and so the gap, were made self-consistent with spin–orbit coupling, with no atom moved.", "The crystal has an inversion, which with time reversal keeps every level twofold, so no band's spins are split.", "Coordinates of k are in the reciprocal axes of the conventional cell.", "The remaining notes are on the crystal's structure and ground state.", "The gap in r²SCAN is typically 20 to 30% too narrow, by our tests."], "structure": {"cell": {"a": 7.715, "b": 4.382, "c": 7.659, "beta": 94.78}, "sites": [["Ba", "4i", 0.1488, 0, 0.2665], ["C", "4i", 0.4602, 0, 0.068], ["F", "4i", 0.176, 0, 0.6139]], "relaxed_in": "r²SCAN", "starting_structure": "a calculated one from the Alexandria database"}, "values": {"r²SCAN_gap_without_the_coupling_eV": 3.58, "r²SCAN_gap_with_the_coupling_eV": 3.58, "valence_top_at": "zone-boundary point k = (1, 0, −0.5)", "conduction_bottom_at": "zone-boundary point k = (0.5, 0.5, 0)", "valence_spin_splitting_meV": 0, "valence_spin_splitting_coefficient_α_eV_Å": 0, "conduction_spin_splitting_meV": 0, "conduction_spin_splitting_coefficient_α_eV_Å": 0}, "ground_state": {"method": "r²SCAN", "program": "dft", "energy_above_hull_meV_per_atom": 28, "magnetic_order": "none"}, "notes_on_the_results": {"notes": ["Without the coupling, neither edge is a threefold level that lies clear of the other bands, so no split-off energy is given."]}, "run_times": {"this_property": ["r²SCAN+SOC single point with band energies (6 atoms, 72 k-points, with a search for the band edges over many further k-points): 7 s on 16 vCPUs (AMD EPYC)."]}}